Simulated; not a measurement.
{"formula": "Mg2V2O7", "space_group": "P2_1/c", "property": "Seebeck coefficient against doping and temperature", "of": {"carriers": "holes"}, "method": {"name": "Boltzmann equation at a constant relaxation time, on HSE06's bands with spin–orbit coupling, as our own script fitted them to its levels and r²SCAN's", "program": "The DFT code and BoltzTraP2 26.3.1", "known_error": "In our only tests with gaps over 1 eV in r²SCAN, on three oxides and TiCoSb, whose gaps reach 2.2 eV, it fell short of all 14 measured coefficients, typically by a third. Our checks add no k-points between the lines that a note describes, so a value can occasionally be off by several times what they show, above all where many bands cross near an edge, as in a supercell."}, "notes": ["Each mass is that of one parabolic band with as many holes and the same conductivity or Seebeck coefficient.", "The values without an axis are for grains of all orientations side by side. In so low a symmetry the axes are the conductivity's principal ones, which are found anew at each doping and temperature.", "While one sign of carrier conducts, the coefficient depends on how the relaxation time changes with energy, and not on its length. The second set of values has scattering in proportion to the density of states, which in doped crystals missed measurements by more, nearly always falling short, and sometimes had the wrong sign.", "Doping only moves the Fermi level in the static crystal's bands, which is crude at 10²¹ per cm³. Phonon drag and polarons are left out, and whether the crystal can be so doped or so heated isn't calculated.", "The remaining notes are on the crystal's structure and ground state.", "In our tests on thirteen oxides of pentavalent V, the gap in r²SCAN was from 13% narrower than the measured one to 30% wider, and more often wider."], "caution": "Some of these results are doubtful; see the notes after them.", "structure": {"cell": {"a": 6.602, "b": 8.388, "c": 9.457, "beta": 100.71}, "sites": [["Mg", "4e", 0.1469, 0.1215, 0.4637], ["Mg", "4e", 0.3077, 0.1105, 0.1811], ["V", "4e", 0.1931, 0.02, 0.8143], ["V", "4e", 0.3595, 0.7419, 0.0308], ["O", "4e", 0.0288, 0.0781, 0.2472], ["O", "4e", 0.149, 0.6216, 0.9956], ["O", "4e", 0.1718, 0.1309, 0.9598], ["O", "4e", 0.2519, 0.1406, 0.6845], ["O", "4e", 0.3226, 0.6278, 0.652], ["O", "4e", 0.3917, 0.6297, 0.3767], ["O", "4e", 0.4295, 0.1307, 0.399]], "relaxed_in": "r²SCAN", "starting_structure": "a measured one from the Crystallography Open Database"}, "values": {"net_doping_per_cm3": [1e+18, 1e+19, 1e+20, 1e+21], "seebeck_coefficient_microvolt_per_K": {"300 K": [710, 512, 316, 130], "600 K": [780, 582, 384, 188], "900 K": [818, 619, 421, 224]}, "seebeck_coefficient_with_scattering_by_density_of_states_microvolt_per_K": {"300 K": [661, 463, 267, 90], "600 K": [741, 543, 345, 151], "900 K": [785, 586, 388, 192]}, "seebeck_coefficient_by_axis_microvolt_per_K": {"best conducting": {"300 K": [724, 526, 328, 137], "600 K": [779, 581, 382, 183], "900 K": [814, 616, 417, 219]}, "second": {"300 K": [705, 506, 309, 119], "600 K": [776, 578, 380, 185], "900 K": [814, 616, 417, 220]}, "third": {"300 K": [696, 497, 302, 132], "600 K": [787, 589, 391, 200], "900 K": [828, 630, 432, 235]}}, "conductivity_over_relaxation_time_1e18_per_ohm_m_s": {"300 K": [0.0054, 0.054, 0.53, 4.5], "600 K": [0.0036, 0.036, 0.35, 3.1], "900 K": [0.0025, 0.025, 0.25, 2.3]}, "conductivity_over_relaxation_time_by_axis_1e18_per_ohm_m_s": {"best conducting": {"300 K": [0.0067, 0.067, 0.66, 6.1], "600 K": [0.0046, 0.046, 0.46, 4.1], "900 K": [0.0032, 0.032, 0.32, 2.9]}, "second": {"300 K": [0.0056, 0.056, 0.55, 4.5], "600 K": [0.0035, 0.035, 0.35, 3.1], "900 K": [0.0025, 0.025, 0.24, 2.2]}, "third": {"300 K": [0.004, 0.039, 0.38, 3.0], "600 K": [0.0025, 0.025, 0.25, 2.3], "900 K": [0.0019, 0.019, 0.19, 1.7]}}, "fermi_level_below_the_valence_band_top_eV": {"300 K": [-0.16, -0.1, -0.04, 0.04], "600 K": [-0.37, -0.25, -0.13, 0.0], "900 K": [-0.61, -0.43, -0.25, -0.06]}, "conductivity_mass_in_electron_masses": {"300 K": [5.2, 5.2, 5.3, 6.2], "600 K": [7.9, 7.9, 8.0, 9.0], "900 K": [11, 11, 11, 12]}, "seebeck_mass_in_electron_masses": {"300 K": [5.4, 5.4, 5.4, 5.0], "600 K": [4.6, 4.6, 4.6, 4.3], "900 K": [4.1, 4.1, 4.1, 3.9]}, "highest_power_factor_over_relaxation_time_1e10_W_per_m_K2_s": {"300 K": 8.3, "600 K": 11, "900 K": 12}, "doping_at_that_power_factor_per_cm3": {"300 K": 6e+20, "600 K": 1e+21, "900 K": 1e+21}, "seebeck_coefficient_at_that_power_factor_microvolt_per_K": {"300 K": 174, "600 K": 188, "900 K": 224}, "gap_of_these_bands_eV": 4.78}, "ground_state": {"method": "r²SCAN", "program": "dft", "energy_above_hull_meV_per_atom": 0, "magnetic_order": "none"}, "notes_on_the_results": {"notes": ["The holes are so heavy that they may hop rather than move in bands, which the calculation assumes.", "The bands are r²SCAN's, corrected by a fit to HSE06's own levels at 36 k-points. Near the edges the fit misses a point that is left out of it by about 4 meV, on average.", "The bands have a gap of 4.78 eV, against a gap of 3.56 eV in r²SCAN with spin–orbit coupling.", "Within 0.3 eV of their top, the valence bands have maxima at a point near k = (0.17, 0, 0.06) (2 valleys), at Γ (one valley, 0.04 eV lower), at the zone-boundary point k = (0, 0, 0.5) (one valley, 0.14 eV lower), at a point near k = (0.18, 0.4, 0.23) (2 valleys, 0.24 eV lower) and further off at other points. Here k is in the reciprocal axes of the conventional cell. Valleys with a barrier of under 15 meV between them count as one. Where two bands cross, the interpolation can make the crossing look like a valley.", "The sums count the calculated bands' states within 1.2 eV of the band edges, with BoltzTraP2's limit on the Fermi function's argument (fd._FD_XMAX) set to 60. For the second set, our script finds the mean squared velocity at each energy in bins of 0.005 meV, on up to eight randomly shifted k-meshes.", "BoltzTraP2 interpolated the bands from 217 k-points that symmetry leaves distinct, and misses further points near the edges by about 1 meV. The crystal's lattice planes lie up to 9.3 Å apart, so each k-point near a band edge was put on a line of 12 across the zone, at right angles to those planes. As a check, the sums were repeated with lines of half as many, and with a Fourier series that is smoother from one line to the next, each time with other random shifts. That changes the given tables of Seebeck coefficients and conductivities by 5% or less, with a coefficient's size taken as at least 86 μV/K and at most 500.", "The highest power factor is sought among the dopings of 10¹⁷ to 10²¹ per cm³ that give the coefficient the carriers' own sign, and leave the Fermi level within 0.5 eV of the gap. At 600 and 900 K it is still rising at one of those limits."]}, "run_times": {"this_property": ["r²SCAN+SOC single point with band energies, 5 runs (44 atoms, 24 k-points): from 32 s (bands at 4 k-points) to 60 s (bands at 23 k-points) on 16 vCPUs (AMD EPYC), summing to 4.0 min.", "Gaussian-process model of a hybrid's correction to the bands, 3 runs: 1 to 2 s each on 4 vCPUs (AMD EPYC), summing to 5 s.", "HSE06+SOC single point with band energies, 5 runs (44 atoms, 12 k-points, bands at 6 k-points, light settings): 7.5 to 11 min each on 8 vCPUs, summing to 44 min.", "r²SCAN+SOC single point with band energies, 5 runs (44 atoms, 24 k-points): from 69 s to 4.0 min (both of those: bands at 36 k-points) on 16 vCPUs (Intel Xeon), summing to 11 min.", "BoltzTraP2, band interpolation and Boltzmann transport, 3 runs (44 atoms, 42 bands): from 35 s (112 irreducible k-points) to 38 s (217 irreducible k-points) on 4 vCPUs (AMD EPYC), summing to 1.8 min.", "BoltzTraP2, band interpolation and search for valleys (44 atoms, 42 bands, 45 irreducible k-points): 2 s on 4 vCPUs (AMD EPYC).", "Together these used 10 vCPU-hours."]}}